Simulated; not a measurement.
{"formula": "La6FeRh2", "space_group": "P2_1/c", "property": "electric field gradients and quadrupole couplings", "method": {"name": "r²SCAN", "program": "dft", "known_error": "In our tests on 74 crystals, 83 quadrupole couplings of various elements lay typically 10% from the measured ones, and within 25% four times in five, though small ones can be far off."}, "notes": ["The gradients are for atoms at rest. Vzz is the tensor's principal value of largest size. A coupling is the size of eQVzz/h, for the isotope's tabulated quadrupole moment Q (Stone, IAEA, INDC(NDS)-0833, 2021). A site's number counts its element's sites in the structure's order.", "The remaining notes are on the crystal's structure and ground state.", "r²SCAN puts the magnetic metals Cr, Fe and Co too low in energy beside many of their compounds, so one that has been made can seem unstable, most of all where that element is among its competing phases."], "caution": "Some of these results are doubtful; see the notes after them.", "values": {"sites": {"La1": {"Vzz_1e21_V_per_m2": -3.69, "asymmetry": 0.95, "Vzz_axis": "towards a neighbouring Rh", "isotope": "139La", "quadrupole_coupling_size_MHz": 18.4, "highest_NQR_line_MHz": 3.56}, "La2": {"Vzz_1e21_V_per_m2": 4.15, "asymmetry": 0.59, "Vzz_axis": "at 34° to its shortest bond (to Fe)", "isotope": "139La", "quadrupole_coupling_size_MHz": 20.7, "highest_NQR_line_MHz": 4.26}, "La3": {"Vzz_1e21_V_per_m2": -9.58, "asymmetry": 0.55, "Vzz_axis": "at 88° to its shortest bond (to Fe)", "isotope": "139La", "quadrupole_coupling_size_MHz": 47.7, "highest_NQR_line_MHz": 9.9}, "Fe": {"Vzz_1e21_V_per_m2": -3.67, "asymmetry": 0.41}, "Rh": {"Vzz_1e21_V_per_m2": -9.82, "asymmetry": 0.21}}}, "structure": {"cell": {"a": 6.851, "b": 7.42, "c": 12.283, "beta": 121.69}, "sites": [["La", "4e", 0.0819, 0.0669, 0.2449], ["La", "4e", 0.255, 0.6942, 0.0803], ["La", "4e", 0.3744, 0.1739, 0.0632], ["Fe", "2a", 0, 0, 0], ["Rh", "4e", 0.3125, 0.1057, 0.7741]], "relaxed_in": "r²SCAN", "starting_structure": "a calculated one from the Alexandria database"}, "ground_state": {"method": "r²SCAN", "program": "dft", "energy_above_hull_meV_per_atom": 136, "magnetic_order": "none"}, "notes_on_the_results": {"notes": ["At Fe and Rh, a coarser mesh of k-points may change the gradient by up to a quarter, or by 0.04 × 10²¹ V/m² where it is small.", "Where the asymmetry is near 1, Vzz's sign and axis say little."]}, "run_times": {"this_property": ["r²SCAN single point with electric field gradients, 2 runs (18 atoms): 61 s (180 k-points) and 76 s (360 k-points) on 16 vCPUs (Intel Xeon)."]}}